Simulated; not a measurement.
{"formula": "Mn3OF5", "space_group": "C2/m", "property": "magnetic ground state among collinear orders", "method": {"name": "r²SCAN+U (U = 1.7 eV on Mn)", "program": "dft", "known_error": "On oxides and halides with a U in our tests, it told rightly whether a magnet has a net moment or is an antiferromagnet in 158 of 184, missed measured ordered moments by 0.3 μB on average, and gave an order to 10 of 11 that really have none. Its competing phases and elements may have used any of our builds. Put on one zero, their energies agreed within 0.13 meV per atom in nine of ten, but about one magnetic run in fifty ended in another state."}, "notes": ["The moments are spins alone, and a site's is that within a sphere whose radius is about 0.4 of its atom's shortest bond.", "A label such as Mn1 counts that element's sites, in the structure's order.", "The polarisation is averaged over about 0.1 eV."], "caution": "Some of these results are doubtful; see the notes after them.", "structure": {"cell": {"a": 6.677, "b": 6.883, "c": 9.671, "beta": 90.55}, "sites": [["Mn", "2a", 0, 0, 0], ["Mn", "2d", 0, 0.5, 0.5], ["Mn", "4i", 0.0008, 0, 0.3223], ["Mn", "4i", 0.4648, 0, 0.1625], ["O", "4i", 0.1707, 0, 0.1563], ["F", "4g", 0, 0.2949, 0], ["F", "4i", 0.1897, 0, 0.5069], ["F", "4i", 0.2233, 0, 0.8393], ["F", "8j", 0.0151, 0.3031, 0.6679]], "relaxed_in": "r²SCAN+U (U = 1.7 eV on Mn)", "starting_structure": "a calculated one from the Materials Project"}, "values": {"magnetic_order": "ferromagnetic", "kind_of_order_is_decided_in_this_method": false, "net_moment_μB_per_formula_unit": 14.0, "magnetisation_T": 1.47, "site_moments_μB": {"Mn1": 3.49, "Mn2": 4.21, "Mn3": 3.97, "Mn4": 3.97, "O": -0.07, "F1": 0.05, "F2": 0.06, "F3": 0.06, "F4": 0.07}, "spin_polarisation_at_fermi_level_percent": 100, "whole_band_gap_of_the_insulating_spin_eV": 5.36, "list_of_orders": [{"order": "parallel spins", "energy_meV_per_magnetic_atom": 0}, {"order": "spins opposed in none of the Mn1–Mn3 pairs at 3.12 Å, all of the Mn2–Mn4 pairs at 3.27 Å, none of the Mn3–Mn4 pairs at 3.78 Å, none of the Mn1–Mn4 pairs at 3.79 Å, all of the Mn2–Mn3 pairs at 3.85 Å and none of the Mn3–Mn4 pairs at 3.89 Å", "energy_meV_per_magnetic_atom": 0.6}, {"order": "spins opposed in none of the Mn1–Mn3 pairs at 3.12 Å, half of the Mn2–Mn4 pairs at 3.27 Å, none of the Mn3–Mn4 pairs at 3.78 Å, none of the Mn1–Mn4 pairs at 3.79 Å, half of the Mn2–Mn3 pairs at 3.85 Å and none of the Mn3–Mn4 pairs at 3.89 Å", "energy_meV_per_magnetic_atom": 1.9}, {"order": "spins opposed in all of the Mn1–Mn3 pairs at 3.12 Å, none of the Mn2–Mn4 pairs at 3.27 Å, all of the Mn3–Mn4 pairs at 3.78 Å, none of the Mn1–Mn4 pairs at 3.79 Å, all of the Mn2–Mn3 pairs at 3.85 Å and none of the Mn3–Mn4 pairs at 3.89 Å", "energy_meV_per_magnetic_atom": 33}]}, "ground_state": {"method": "r²SCAN+U", "program": "dft", "energy_above_hull_meV_per_atom": 41}, "notes_on_the_results": {"notes": ["By their coarse meshes of k-points, the list's energies can be several meV off.", "Another structure of this formula, one from the Materials Project in space group C2/m too but with its atoms arranged differently, lies 20 meV per atom below the crystal.", "The magnetic order is undecided, since the lowest states are too close to rank with confidence. One of them has a net moment of 9.0 μB per formula unit, and the values are for another.", "This is the lowest state found from 39 collinear starts. The list's distances and energies, per Mn, are from rougher runs with fewer k-points, on the structure relaxed from parallel spins. With the two compared states relaxed and with the full k-points, the best other state (spins opposed in half of the Mn1–Mn3 pairs at 3.12 Å, none of Mn2–Mn4 at 3.27 Å, half of Mn3–Mn4 at 3.78 Å, none of Mn1–Mn4 at 3.79 Å, half of Mn2–Mn3 at 3.85 Å and half of Mn3–Mn4 at 3.89 Å) lies within 0.1 meV per Mn of it. The gap depends on the order: in r²SCAN+U and on the same k-points, another state, with a net moment of 9.0 μB per formula unit, has a gap of 0.21 eV. The list leaves out further states, from +5.3 up.", "The best other state, which lay at +31 meV per Mn in the rougher runs, has relaxed into a structure that differs from the ground state's by shifts of up to 0.13 Å. A start with parallel spins that is relaxed from there reaches no clearly lower form.", "The electrons with a U may settle in several states, and this is the lowest that a search found in this cell.", "It is a half-metal, with its gap in the minority spin.", "The crystal comes out as a metal with its U, which suits insulators: a U favours moments, and an order of charges or orbitals that would open a gap can be missed."]}}